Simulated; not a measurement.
{"formula": "Ba3Fe3NbSi2O14", "space_group": "P321", "property": "dielectric response", "method": {"name": "r²SCAN+U (U = 2.5 eV on Fe) finite displacements for the vibrations and the Born charges, by forces and Berry phases, and HSE06 perturbation theory for the electronic permittivity, at 0 K, in its magnetic order and averaged over that order's domains", "program": "dft", "known_error": "In our tests of this method on magnetic insulators in which HSE06 gave a value, most of them with a U, the electronic permittivity was typically 5% from the measured one (12 crystals, whose mean errors reached 10%), and the static one typically 7% (15, many measured at room temperature, whose mean errors reached 21%)."}, "notes": ["Perturbation theory here doesn't take r²SCAN with spin, so the electronic permittivity is HSE06's, on the same structure.", "The indices and the reflectance, at normal incidence, hold well below the gap and above the vibrations, and the polarisability is by Clausius and Mossotti's relation. A single permittivity is a mean over directions, and the single index and the reflectance follow from the mean electronic permittivity. The principal indices are listed lowest first, and the birefringence is their spread.", "Tensors have x along a and y in the plane of a and b, and a Born tensor is that of the atom at its site's listed position, with a row for each direction of the field. An element's sites are numbered in the structure's order.", "The listed frequencies are harmonic, at Γ and transverse, with each degenerate set given once. Stability away from Γ wasn't calculated.", "The static permittivity is for a cell that keeps its shape, so it leaves out any part from a piezoelectric strain.", "The remaining notes are on the crystal's structure and ground state.", "In our tests on oxides, the gap in r²SCAN with a U missed measured ones by 0.5 eV on average, and was about as often too wide as too narrow.", "r²SCAN+U can choose the wrong magnetic order, or give one to a crystal that really has none."], "caution": "The crystal's structure or ground state is in some doubt; see the notes after the results.", "values": {"static_permittivity": 14.5, "electronic_permittivity": 3.61, "ionic_permittivity": 10.9, "refractive_index": 1.9, "principal_refractive_indices": [1.868, 1.868, 1.959], "birefringence": 0.091, "reflectance_below_the_gap": 0.096, "electronic_polarisability_Å3_per_formula_unit": 37.1, "static_permittivity_tensor": [[12.3, 0, 0], [0, 12.3, 0], [0, 0, 19.0]], "electronic_permittivity_tensor": [[3.49, 0, 0], [0, 3.49, 0], [0, 0, 3.84]], "born_charges_e": [{"site": "Ba", "mean": 2.77, "tensor": [[3.14, 0, 0], [0, 2.59, -0.03], [0, 0.11, 2.57]]}, {"site": "Fe", "mean": 3.2, "tensor": [[3.27, 0, 0], [0, 2.64, -0.26], [0, 0.66, 3.68]]}, {"site": "Nb", "mean": 6.8, "tensor": [[5.7, 0, 0], [0, 5.7, 0], [0, 0, 8.99]]}, {"site": "Si", "mean": 3.48, "tensor": [[3.76, 0.12, 0], [-0.12, 3.76, 0], [0, 0, 2.91]]}, {"site": "O1", "mean": -1.97, "tensor": [[-1.85, 0.01, 0], [-0.01, -1.85, 0], [0, 0, -2.2]]}, {"site": "O2", "mean": -2.48, "tensor": [[-1.62, -0.08, -0.65], [-0.01, -2.54, -0.96], [-0.8, -1.26, -3.27]]}, {"site": "O3", "mean": -2.14, "tensor": [[-3.2, 0.36, -0.04], [0.54, -1.63, 0.16], [0.03, 0.11, -1.59]]}], "infrared_active_frequencies_cm-1": [71, 82, 82, 92, 97, 122, 125, 139, 141, 176, 185, 218, 222, 245, 249, 284, 288, 299, 316, 403, 416, 445, 472, 474, 521, 531, 561, 565, 614, 625, 843, 876, 905, 975], "permittivity_that_each_adds": [1.55, 0.4, 0.14, 0.02, 0.56, 0.07, 0.83, 0.54, 0.63, 1.13, 0.14, 0.75, 0.09, 0.0, 0.35, 0.33, 0.35, 0.02, 0.14, 0.69, 0.31, 0.01, 0.24, 0.18, 0.0, 0.66, 0.01, 0.06, 0.08, 0.28, 0.2, 0.0, 0.08, 0.07], "other_optical_frequencies_cm-1": [96, 179, 191, 215, 325, 499, 569, 780, 882, 987], "highest_polar_longitudinal_frequency_cm-1": 1014}, "structure": {"cell": {"a": 8.577, "c": 5.249}, "sites": [["Ba", "3e", 0.4317, 0, 0], ["Fe", "3f", 0.7478, 0, 0.5], ["Nb", "1a", 0, 0, 0], ["Si", "2d", "1/3", "2/3", 0.5234], ["O", "2d", "1/3", "2/3", 0.2191], ["O", "6g", 0.1006, 0.2158, 0.224], ["O", "6g", 0.1769, 0.7016, 0.6476]], "relaxed_in": "r²SCAN+U (U = 2.5 eV on Fe)", "starting_structure": "a calculated one from the Materials Project"}, "ground_state": {"method": "r²SCAN+U", "program": "dft", "energy_above_hull_meV_per_atom": 3, "magnetic_order": "ferrimagnetic", "kind_of_order_is_decided_in_this_method": false}, "notes_on_the_results": {"notes": ["Of the 10.9 that the ions add to the mean permittivity, 1.55 comes from the vibration at 71 cm⁻¹ (kinetic energy 60% O, 20% Ba and 18% Nb) and 1.13 from that at 176 cm⁻¹ (57% O, 24% Fe and 11% Si). The polar vibrations' mean frequency, weighted by what each adds and taken over inverse squares, is 129 cm⁻¹.", "The lowest optical vibration's kinetic energy is 60% O, 20% Ba and 18% Nb, and the highest one's 56% O and 44% Si.", "For comparison, the crystal was relaxed again and calculated wholly in PBEsol, with a U of 3.5 eV on Fe. Its volume there is 1.6% smaller. That gives a mean electronic permittivity of 4.34 and a static one of 16.4, with the lowest vibration at 67 cm⁻¹. That relaxation, and any run in PBEsol with phonons or Berry phases, count in this record's times, but not in its values.", "The remaining notes are on the crystal's structure and ground state.", "The magnetic order is undecided, since most of the net moment is that of Fe spins, alone or in chains or layers, on which the other spins' couplings largely cancel, and no order was obtained that differs only in that these alternate.", "A non-collinear magnetic order, of which none was calculated, is likely to be lower."]}, "run_times": {"this_property": ["r²SCAN+U finite-difference Γ-point phonons with their ground state (23 atoms, 36 k-points, spin-polarised): 32 min on 16 vCPUs (AMD EPYC).", "r²SCAN+U single point with Berry-phase polarisation, 70 runs (23 atoms, 45 k-points, spin-polarised): 69 s to 2.0 min each on 16 vCPUs (AMD EPYC), summing to 1.8 h.", "HSE06 single point (23 atoms, 9 k-points, spin-polarised): 29 s on 16 vCPUs (AMD EPYC).", "HSE06 DFPT permittivity and Born charges with their ground state (23 atoms, 9 k-points, spin-polarised): 6.1 min on 32 vCPUs (AMD EPYC).", "PBEsol+U single point (23 atoms, 36 k-points, spin-polarised): 33 s on 4 vCPUs (AMD EPYC).", "PBEsol+U single point (23 atoms, 120 k-points, spin-polarised): 28 s on 16 vCPUs (AMD EPYC).", "PBEsol+U relaxation (23 atoms, 36 k-points, spin-polarised, 8 steps): 29 s on 16 vCPUs (AMD EPYC).", "PBEsol+U single point with band energies, 3 runs (23 atoms, 120 k-points, spin-polarised): from 26 s (bands at 15 k-points) to 56 s (bands at 80 k-points) on 16 vCPUs (AMD EPYC), summing to 2.0 min.", "PBEsol+U DFPT Γ-point phonons, permittivity and Born charges with their ground state (23 atoms, 48 k-points, 360-point k-mesh for the field's response in a reduced basis, spin-polarised): 47 min on 32 vCPUs (AMD EPYC).", "Together these used 66 vCPU-hours."]}}